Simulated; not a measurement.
{"series": "On fluorides and fluorinated surfaces, a metal atom takes as many acnac as its valence", "what_changes": "the surface", "about": "These values are gathered from the members' own records, and the series may have further members that aren't given here. A pair of members is compared in the methods that have both. The methods disagree on it if two put it in opposite orders, each by more than any stated margin, and it's otherwise too close to tell if one is within that margin. Signs are counted likewise. A percentage is null where the mean size is within the margin. Agreement between methods doesn't show that they're right.", "quantities": [{"quantity": "the energy to take up the last ligand from its acid, in eV", "methods_and_checks": ["A model of a step in thermal atomic layer etching. Materials and reagents are varied systematically, so this pair needn't be a known or workable etch. Each value is the energy of its equation's right side less the left, so a large positive one is a very unfavourable step. What isn't in square brackets is a gas. Each gas is the one written molecule, though some would condense or form dimers, as those of Al and Ga do strongly. Plane-wave PAW DFT, with no zero-point terms. Learned potentials proposed the structures, r²SCAN+rVV10 converged them, and any other method is a single point on those. RPBE has no dispersion term, so can put a state that dispersion binds, as it does a large adsorbed molecule, far too high. This sort missed our check against the temperatures at which chlorosilanes and TiCl₄ begin to etch fluoride powders, which tests only an order. Over 17 cases, the energy of an atom's whole removal from one flat face in r²SCAN+rVV10 put 28 of 38 like pairs (74%) in the measured order, where the mark was 75% and chance gives 50%. Those cases rest on seven slabs, and no other ligand or sort of surface was tested. With two or more ligands on the atom, one search alone can miss a far lower form. "], "members": [{"member": "GaF₃(01-12) at its fivefold site", "note": "[Ga with 2 acnac] + Hacnac → [Ga with 3 acnac] + HF. On the surface GaC₁₅H₂₄N₃O₃ is held as a cation, with a Bader charge of +0.6. With 3 acnac, the Ga atom has moved 5.6 Å from its site, and is already partly removed. acnac is 4-iminopent-2-en-2-olate. By a learned potential, the surface with 2 acnac on its Ga atom and 2 F fewer is metastable by about 1.2 eV. Its own record lists a doubt.", "r²SCAN+rVV10": 0.16, "HSE06-D3(BJ)": -0.03, "rev-vdW-DF2": -0.02, "RPBE": 0.54, "ωB97M-V": 0.08}, {"member": "InF₃(01-12)", "note": "[In with 2 acnac] + Hacnac → [In with 3 acnac] + HF. With 2 acnac, 1 of the surface's own F has gone to a new site, and that state's energy includes this, on which the methods can differ much. With 3 acnac, 3 of the surface's own F have gone to new sites, and that state's energy includes this, on which the methods can differ much. acnac is 4-iminopent-2-en-2-olate. By a learned potential, the surface with 3 acnac on its In atom and 3 F fewer is metastable by about 0.8 eV. Its own record lists a doubt.", "r²SCAN+rVV10": 0.66, "HSE06-D3(BJ)": 0.56, "rev-vdW-DF2": 0.65, "RPBE": 2.22, "ωB97M-V": 0.46}, {"member": "LaF₃(0001)", "note": "No reliable value was found."}, {"member": "LiF(100)", "note": "[surface] + Hacnac → [Li with 1 acnac] + HF. acnac is 4-iminopent-2-en-2-olate.", "r²SCAN+rVV10": 1.45, "HSE06-D3(BJ)": 1.2, "rev-vdW-DF2": 1.45, "RPBE": 1.81, "ωB97M-V": 1.36}, {"member": "MgF₂(110)", "note": "No reliable value was found."}, {"member": "ScF₃(100) at its fivefold site", "note": "[Sc with 2 acnac] + Hacnac → [Sc with 3 acnac] + HF. With 3 acnac, the Sc atom has moved 3.1 Å from its site, and is already partly removed. acnac is 4-iminopent-2-en-2-olate. By a learned potential, the surface with 3 acnac on its Sc atom and 3 F fewer is metastable by about 1.7 eV. Its own record lists a doubt.", "r²SCAN+rVV10": 0.85, "HSE06-D3(BJ)": 1.0, "rev-vdW-DF2": 0.92, "RPBE": 2.12, "ωB97M-V": 0.82}, {"member": "SrF₂(111)", "note": "[Sr with 1 acnac] + Hacnac → [Sr with 2 acnac] + HF. acnac is 4-iminopent-2-en-2-olate.", "r²SCAN+rVV10": 0.8, "HSE06-D3(BJ)": 0.7, "rev-vdW-DF2": 0.92, "RPBE": 1.9, "ωB97M-V": 0.69}, {"member": "ZnF₂(110)", "note": "No reliable value was found."}, {"member": "fluorinated wurtzite ZnO(10-10), with 11.9 F per nm²", "note": "[Zn with 1 acnac] + Hacnac → [Zn with 2 acnac] + HF. With 1 acnac, 1 of the surface's own O has changed site. That state's energy includes this, on which the methods can differ much. With 1 acnac, the Zn atom has moved 4.7 Å from its site, and is already partly removed. With 2 acnac, 1 of the surface's own O has changed site. That state's energy includes this, on which the methods can differ much. With 2 acnac, the Zn atom has moved 4.6 Å from its site, and is already partly removed. acnac is 4-iminopent-2-en-2-olate. The whole face can rebuild to a lower form.", "r²SCAN+rVV10": -0.56, "HSE06-D3(BJ)": -0.61, "rev-vdW-DF2": -0.46, "ωB97M-V": -0.67}, {"member": "fluorinated α-Al₂O₃(0001), with 10.2 F per nm²", "note": "[Al with 2 acnac] + Hacnac → [Al with 3 acnac] + HF. It starts from a rebuilt surface, 0.97 eV below the prepared one in r²SCAN+rVV10, in which the Al atom has moved 5.5 Å and has 3 F and 3 O as neighbours. With 2 acnac, 1 of the surface's own F has gone to a new site, and that state's energy includes this, on which the methods can differ much. With 3 acnac, 1 of the surface's own F has gone to a new site, and that state's energy includes this, on which the methods can differ much. acnac is 4-iminopent-2-en-2-olate. By a learned potential, the surface with 3 acnac on its Al atom and 3 F fewer is metastable by about 0.5 eV. Its own record lists a doubt.", "r²SCAN+rVV10": 0.15, "HSE06-D3(BJ)": 0.13, "rev-vdW-DF2": 0.27, "RPBE": 2.05, "ωB97M-V": -0.13}, {"member": "fluorinated α-Al₂O₃(0001), with 15.3 F per nm²", "note": "[Al with 2 acnac] + Hacnac → [Al with 3 acnac] + HF. With 2 acnac, the Al atom has moved 3.0 Å from its site, and is already partly removed. With 3 acnac, the Al atom has moved 5.6 Å from its site, and is already partly removed. acnac is 4-iminopent-2-en-2-olate. By a learned potential, the surface with 3 acnac on its Al atom and 3 F fewer is metastable by about 0.7 eV. Its own record lists a doubt.", "r²SCAN+rVV10": 0.92, "HSE06-D3(BJ)": 0.84, "rev-vdW-DF2": 0.91, "RPBE": 1.39, "ωB97M-V": 0.83}, {"member": "fluorinated β-Ga₂O₃(010), with 11.6 F per nm²", "note": "[Ga with 2 acnac] + Hacnac → [Ga with 3 acnac] + HF. With 3 acnac, the Ga atom has moved 3.3 Å from its site, and is already partly removed. acnac is 4-iminopent-2-en-2-olate. By a learned potential, the surface with 2 acnac on its Ga atom and 2 F fewer is metastable by about 0.9 eV. The whole face can rebuild to a lower form.", "r²SCAN+rVV10": -0.28, "HSE06-D3(BJ)": -0.47, "rev-vdW-DF2": -0.4, "RPBE": 0.38, "ωB97M-V": -0.37}, {"member": "α-AlF₃(01-12) at its fivefold site", "note": "[Al with 2 acnac] + Hacnac → [Al with 3 acnac] + HF. With 3 acnac, the Al atom has moved 5.3 Å from its site, and is already partly removed. acnac is 4-iminopent-2-en-2-olate. By a learned potential, the surface with 3 acnac on its Al atom and 3 F fewer is metastable by about 1.7 eV.", "r²SCAN+rVV10": 1.41, "HSE06-D3(BJ)": 1.15, "rev-vdW-DF2": 1.24, "RPBE": 1.71, "ωB97M-V": 1.26}, {"member": "α-AlF₃(01-12) at its sixfold site", "note": "[Al with 2 acnac] + Hacnac → [Al with 3 acnac] + HF. With 3 acnac, the Al atom has moved 2.1 Å from its site, and is already partly removed. acnac is 4-iminopent-2-en-2-olate. By a learned potential, the surface with 3 acnac on its Al atom and 3 F fewer is metastable by about 1.8 eV. Its own record lists a doubt.", "r²SCAN+rVV10": 1.47, "HSE06-D3(BJ)": 1.29, "rev-vdW-DF2": 1.45, "RPBE": 2.09, "ωB97M-V": 1.34}, {"member": "α-AlF₃(01-12) with one added AlF₃ unit", "note": "[Al with 2 acnac] + Hacnac → [Al with 3 acnac] + HF. acnac is 4-iminopent-2-en-2-olate. By a learned potential, the surface with 3 acnac on its Al atom and 3 F fewer is metastable by about 0.4 eV. Its own record lists a doubt.", "r²SCAN+rVV10": 0.02, "HSE06-D3(BJ)": 0.05, "rev-vdW-DF2": 0.17, "RPBE": 1.53, "ωB97M-V": -0.2}]}, {"quantity": "the energy for the atom to leave with its ligands, in eV", "methods_and_checks": ["A model of a step in thermal atomic layer etching. Materials and reagents are varied systematically, so this pair needn't be a known or workable etch. Each value is the energy of its equation's right side less the left, so a large positive one is a very unfavourable step. What isn't in square brackets is a gas. Each gas is the one written molecule, though some would condense or form dimers, as those of Al and Ga do strongly. Plane-wave PAW DFT, with no zero-point terms. Learned potentials proposed the structures, r²SCAN+rVV10 converged them, and any other method is a single point on those. RPBE has no dispersion term, so can put a state that dispersion binds, as it does a large adsorbed molecule, far too high. This sort missed our check against the temperatures at which chlorosilanes and TiCl₄ begin to etch fluoride powders, which tests only an order. Over 17 cases, the energy of an atom's whole removal from one flat face in r²SCAN+rVV10 put 28 of 38 like pairs (74%) in the measured order, where the mark was 75% and chance gives 50%. Those cases rest on seven slabs, and no other ligand or sort of surface was tested. With two or more ligands on the atom, one search alone can miss a far lower form. "], "members": [{"member": "GaF₃(01-12) at its fivefold site", "note": "[Ga with 3 acnac] → [vacancy] + Ga(acnac)₃. On the surface GaC₁₅H₂₄N₃O₃ is held as a cation, with a Bader charge of +0.6. With 3 acnac, the Ga atom has moved 5.6 Å from its site, and is already partly removed. In r²SCAN+rVV10 the vacancy can heal by 1.1 eV. Its own record lists a doubt.", "r²SCAN+rVV10": 5.19, "HSE06-D3(BJ)": 4.67, "rev-vdW-DF2": 4.3, "RPBE": 0.63, "ωB97M-V": 5.19}, {"member": "InF₃(01-12)", "note": "[In with 3 acnac] → [vacancy] + In(acnac)₃. With 3 acnac, 3 of the surface's own F have gone to new sites, and that state's energy includes this, on which the methods can differ much. By a learned potential, the surface with 3 acnac on its In atom and 3 F fewer is metastable by about 0.8 eV. Its own record lists a doubt.", "r²SCAN+rVV10": 3.53, "HSE06-D3(BJ)": 3.29, "rev-vdW-DF2": 2.81, "RPBE": -1.21, "ωB97M-V": 3.59}, {"member": "LaF₃(0001)", "note": "No reliable value was found."}, {"member": "LiF(100)", "note": "[Li with 1 acnac] → [vacancy] + Li(acnac).", "r²SCAN+rVV10": 2.42, "HSE06-D3(BJ)": 2.66, "rev-vdW-DF2": 2.11, "RPBE": 1.18, "ωB97M-V": 2.39}, {"member": "MgF₂(110)", "note": "No reliable value was found."}, {"member": "ScF₃(100) at its fivefold site", "note": "[Sc with 3 acnac] → [vacancy] + Sc(acnac)₃. With 3 acnac, the Sc atom has moved 3.1 Å from its site, and is already partly removed. By a learned potential, the surface with 3 acnac on its Sc atom and 3 F fewer is metastable by about 1.7 eV. In r²SCAN+rVV10 the vacancy can heal by 0.5 eV. Its own record lists a doubt.", "r²SCAN+rVV10": 3.8, "HSE06-D3(BJ)": 3.88, "rev-vdW-DF2": 3.29, "RPBE": 0.46, "ωB97M-V": 3.88}, {"member": "SrF₂(111)", "note": "[Sr with 2 acnac] → [vacancy] + Sr(acnac)₂.", "r²SCAN+rVV10": 5.02, "HSE06-D3(BJ)": 5.05, "rev-vdW-DF2": 4.39, "RPBE": 1.87, "ωB97M-V": 5.15}, {"member": "ZnF₂(110)", "note": "No reliable value was found."}, {"member": "fluorinated wurtzite ZnO(10-10), with 11.9 F per nm²", "note": "[Zn with 2 acnac] → [vacancy] + Zn(acnac)₂. With 2 acnac, 1 of the surface's own O has changed site. That state's energy includes this, on which the methods can differ much. With 2 acnac, the Zn atom has moved 4.6 Å from its site, and is already partly removed. Around the vacancy, 1 of the surface's own O has changed site. That state's energy includes this, on which the methods can differ much. The whole face can rebuild to a lower form.", "r²SCAN+rVV10": 3.4, "HSE06-D3(BJ)": 3.07, "rev-vdW-DF2": 2.63, "ωB97M-V": 3.44}, {"member": "fluorinated α-Al₂O₃(0001), with 10.2 F per nm²", "note": "[Al with 3 acnac] → [vacancy] + Al(acnac)₃. It starts from a rebuilt surface, 0.97 eV below the prepared one in r²SCAN+rVV10, in which the Al atom has moved 5.5 Å and has 3 F and 3 O as neighbours. With 3 acnac, 1 of the surface's own F has gone to a new site, and that state's energy includes this, on which the methods can differ much. By a learned potential, the surface with 3 acnac on its Al atom and 3 F fewer is metastable by about 0.5 eV. Its own record lists a doubt.", "r²SCAN+rVV10": 6.02, "HSE06-D3(BJ)": 6.11, "rev-vdW-DF2": 5.36, "RPBE": 1.68, "ωB97M-V": 6.3}, {"member": "fluorinated α-Al₂O₃(0001), with 15.3 F per nm²", "note": "[Al with 3 acnac] → [vacancy] + Al(acnac)₃. With 3 acnac, the Al atom has moved 5.6 Å from its site, and is already partly removed. By a learned potential, the surface with 3 acnac on its Al atom and 3 F fewer is metastable by about 0.7 eV. Its own record lists a doubt.", "r²SCAN+rVV10": 1.85, "HSE06-D3(BJ)": 2.01, "rev-vdW-DF2": 1.58, "RPBE": -0.39, "ωB97M-V": 1.98}, {"member": "fluorinated β-Ga₂O₃(010), with 11.6 F per nm²", "note": "[Ga with 3 acnac] → [vacancy] + Ga(acnac)₃. With 3 acnac, the Ga atom has moved 3.3 Å from its site, and is already partly removed. By a learned potential, the surface with 3 acnac on its Ga atom and 3 F fewer is metastable by about 0.5 eV. In r²SCAN+rVV10 the vacancy can heal by 1.2 eV. The whole face can rebuild to a lower form.", "r²SCAN+rVV10": 6.13, "HSE06-D3(BJ)": 5.86, "rev-vdW-DF2": 5.25, "RPBE": 1.54, "ωB97M-V": 6.29}, {"member": "α-AlF₃(01-12) at its fivefold site", "note": "[Al with 3 acnac] → [vacancy] + Al(acnac)₃. With 3 acnac, the Al atom has moved 5.3 Å from its site, and is already partly removed. By a learned potential, the surface with 3 acnac on its Al atom and 3 F fewer is metastable by about 1.7 eV. In r²SCAN+rVV10 the vacancy can heal by 0.7 eV.", "r²SCAN+rVV10": 4.49, "HSE06-D3(BJ)": 4.11, "rev-vdW-DF2": 3.68, "RPBE": 0.07, "ωB97M-V": 4.57}, {"member": "α-AlF₃(01-12) at its sixfold site", "note": "[Al with 3 acnac] → [vacancy] + Al(acnac)₃. With 3 acnac, the Al atom has moved 2.1 Å from its site, and is already partly removed. By a learned potential, the surface with 3 acnac on its Al atom and 3 F fewer is metastable by about 1.8 eV. In r²SCAN+rVV10 the vacancy can heal by 0.8 eV. Its own record lists a doubt.", "r²SCAN+rVV10": 4.94, "HSE06-D3(BJ)": 4.53, "rev-vdW-DF2": 3.96, "RPBE": 0.25, "ωB97M-V": 4.97}, {"member": "α-AlF₃(01-12) with one added AlF₃ unit", "note": "[Al with 3 acnac] → [vacancy] + Al(acnac)₃. By a learned potential, the surface with 3 acnac on its Al atom and 3 F fewer is metastable by about 0.4 eV. Its own record lists a doubt.", "r²SCAN+rVV10": 4.46, "HSE06-D3(BJ)": 4.17, "rev-vdW-DF2": 3.74, "RPBE": 0.66, "ωB97M-V": 4.55}]}, {"quantity": "the energy of the whole removal from this site, in eV", "methods_and_checks": ["A model of a step in thermal atomic layer etching. Materials and reagents are varied systematically, so this pair needn't be a known or workable etch. Each value is the energy of its equation's right side less the left, so a large positive one is a very unfavourable step. What isn't in square brackets is a gas. Each gas is the one written molecule, though some would condense or form dimers, as those of Al and Ga do strongly. Plane-wave PAW DFT, with no zero-point terms. Learned potentials proposed the structures, r²SCAN+rVV10 converged them, and any other method is a single point on those. RPBE has no dispersion term, so can put a state that dispersion binds, as it does a large adsorbed molecule, far too high. This sort missed our check against the temperatures at which chlorosilanes and TiCl₄ begin to etch fluoride powders, which tests only an order. Over 17 cases, the energy of an atom's whole removal from one flat face in r²SCAN+rVV10 put 28 of 38 like pairs (74%) in the measured order, where the mark was 75% and chance gives 50%. Those cases rest on seven slabs, and no other ligand or sort of surface was tested. With two or more ligands on the atom, one search alone can miss a far lower form. "], "members": [{"member": "GaF₃(01-12) at its fivefold site", "note": "[surface] + 3 Hacnac → [vacancy] + Ga(acnac)₃ + 3 HF. In r²SCAN+rVV10 the vacancy can heal by 1.1 eV. Its own record lists a doubt.", "r²SCAN+rVV10": 3.95, "HSE06-D3(BJ)": 3.48, "rev-vdW-DF2": 3.22, "RPBE": 2.61, "ωB97M-V": 3.69}, {"member": "InF₃(01-12)", "note": "[surface] + 3 Hacnac → [vacancy] + In(acnac)₃ + 3 HF. Its own record lists a doubt.", "r²SCAN+rVV10": 3.64, "HSE06-D3(BJ)": 3.21, "rev-vdW-DF2": 2.98, "RPBE": 2.34, "ωB97M-V": 3.37}, {"member": "LaF₃(0001)", "note": "[surface] + 3 Hacnac → [vacancy] + La(acnac)₃ + 3 HF. Its own record lists a doubt.", "r²SCAN+rVV10": 6.81, "HSE06-D3(BJ)": 6.19, "rev-vdW-DF2": 5.99, "RPBE": 4.24, "ωB97M-V": 6.73}, {"member": "LiF(100)", "note": "[surface] + Hacnac → [vacancy] + Li(acnac) + HF.", "r²SCAN+rVV10": 3.88, "HSE06-D3(BJ)": 3.87, "rev-vdW-DF2": 3.56, "RPBE": 2.99, "ωB97M-V": 3.75}, {"member": "MgF₂(110)", "note": "[surface] + 2 Hacnac → [vacancy] + Mg(acnac)₂ + 2 HF. In r²SCAN+rVV10 the vacancy can heal by 1.0 eV.", "r²SCAN+rVV10": 5.24, "HSE06-D3(BJ)": 4.94, "rev-vdW-DF2": 4.68, "RPBE": 3.79, "ωB97M-V": 4.99}, {"member": "ScF₃(100) at its fivefold site", "note": "[surface] + 3 Hacnac → [vacancy] + Sc(acnac)₃ + 3 HF. In r²SCAN+rVV10 the vacancy can heal by 0.5 eV. Its own record lists a doubt.", "r²SCAN+rVV10": 4.7, "HSE06-D3(BJ)": 5.09, "rev-vdW-DF2": 4.69, "RPBE": 5.14, "ωB97M-V": 4.56}, {"member": "SrF₂(111)", "note": "[surface] + 2 Hacnac → [vacancy] + Sr(acnac)₂ + 2 HF.", "r²SCAN+rVV10": 6.74, "HSE06-D3(BJ)": 6.49, "rev-vdW-DF2": 6.29, "RPBE": 5.24, "ωB97M-V": 6.69}, {"member": "ZnF₂(110)", "note": "[surface] + 2 Hacnac → [vacancy] + Zn(acnac)₂ + 2 HF. In r²SCAN+rVV10 the vacancy can heal by 0.7 eV.", "r²SCAN+rVV10": 3.06, "HSE06-D3(BJ)": 2.63, "rev-vdW-DF2": 2.4, "RPBE": 1.46, "ωB97M-V": 2.89}, {"member": "fluorinated wurtzite ZnO(10-10), with 11.9 F per nm²", "note": "[surface] + 2 Hacnac → [vacancy] + Zn(acnac)₂ + 2 HF. Around the vacancy, 1 of the surface's own O has changed site. That state's energy includes this, on which the methods can differ much. The whole face can rebuild to a lower form.", "r²SCAN+rVV10": 1.79, "HSE06-D3(BJ)": 1.63, "rev-vdW-DF2": 1.52, "RPBE": 1.04, "ωB97M-V": 1.71}, {"member": "fluorinated α-Al₂O₃(0001), with 10.2 F per nm²", "note": "[surface] + 3 Hacnac → [vacancy] + Al(acnac)₃ + 3 HF. It starts from a rebuilt surface, 0.97 eV below the prepared one in r²SCAN+rVV10, in which the Al atom has moved 5.5 Å and has 3 F and 3 O as neighbours. Its own record lists a doubt.", "r²SCAN+rVV10": 4.03, "HSE06-D3(BJ)": 3.84, "rev-vdW-DF2": 3.69, "RPBE": 3.43, "ωB97M-V": 3.8}, {"member": "fluorinated α-Al₂O₃(0001), with 15.3 F per nm²", "note": "[surface] + 3 Hacnac → [vacancy] + Al(acnac)₃ + 3 HF. Its own record lists a doubt.", "r²SCAN+rVV10": 4.43, "HSE06-D3(BJ)": 4.15, "rev-vdW-DF2": 3.81, "RPBE": 3.01, "ωB97M-V": 4.17}, {"member": "fluorinated β-Ga₂O₃(010), with 11.6 F per nm²", "note": "[surface] + 3 Hacnac → [vacancy] + Ga(acnac)₃ + 3 HF. In r²SCAN+rVV10 the vacancy can heal by 1.2 eV. The whole face can rebuild to a lower form.", "r²SCAN+rVV10": 4.16, "HSE06-D3(BJ)": 3.6, "rev-vdW-DF2": 3.47, "RPBE": 2.54, "ωB97M-V": 4.04}, {"member": "α-AlF₃(01-12) at its fivefold site", "note": "[surface] + 3 Hacnac → [vacancy] + Al(acnac)₃ + 3 HF. In r²SCAN+rVV10 the vacancy can heal by 0.7 eV.", "r²SCAN+rVV10": 5.27, "HSE06-D3(BJ)": 4.78, "rev-vdW-DF2": 4.56, "RPBE": 3.8, "ωB97M-V": 4.96}, {"member": "α-AlF₃(01-12) at its sixfold site", "note": "[surface] + 3 Hacnac → [vacancy] + Al(acnac)₃ + 3 HF. In r²SCAN+rVV10 the vacancy can heal by 0.8 eV. Its own record lists a doubt.", "r²SCAN+rVV10": 5.33, "HSE06-D3(BJ)": 4.85, "rev-vdW-DF2": 4.62, "RPBE": 3.88, "ωB97M-V": 5.02}, {"member": "α-AlF₃(01-12) with one added AlF₃ unit", "note": "[surface] + 3 Hacnac → [vacancy] + Al(acnac)₃ + 3 HF. Its own record lists a doubt.", "r²SCAN+rVV10": 3.08, "HSE06-D3(BJ)": 2.74, "rev-vdW-DF2": 2.66, "RPBE": 2.38, "ωB97M-V": 2.82}], "agreement": {"margin": 0.03, "all methods but RPBE": {"on_each_member's_sign": {"agree": 15, "disagree": 0}, "on_each_pair's_order": {"agree": 94, "disagree": 9, "too_close_to_tell": 2}}, "all methods": {"on_each_member's_sign": {"agree": 15, "disagree": 0}, "on_each_pair's_order": {"agree": 89, "disagree": 13, "too_close_to_tell": 3}}, "HSE06-D3(BJ) against r²SCAN+rVV10": {"on_each_member's_sign": {"agree": 15, "disagree": 0}, "on_each_pair's_order": {"agree": 94, "disagree": 8, "too_close_to_tell": 3}, "mean_difference": -0.308, "mean_absolute_difference_as_percent_of_the_mean_size": 8.2, "mean_absolute_difference_in_changes_between_members_as_percent_of_their_mean_size": 17.6}, "rev-vdW-DF2 against r²SCAN+rVV10": {"on_each_member's_sign": {"agree": 15, "disagree": 0}, "on_each_pair's_order": {"agree": 95, "disagree": 7, "too_close_to_tell": 3}, "mean_difference": -0.531, "mean_absolute_difference_as_percent_of_the_mean_size": 12.1, "mean_absolute_difference_in_changes_between_members_as_percent_of_their_mean_size": 16.3}, "ωB97M-V against r²SCAN+rVV10": {"on_each_member's_sign": {"agree": 15, "disagree": 0}, "on_each_pair's_order": {"agree": 101, "disagree": 1, "too_close_to_tell": 3}, "mean_difference": -0.195, "mean_absolute_difference_as_percent_of_the_mean_size": 4.4, "mean_absolute_difference_in_changes_between_members_as_percent_of_their_mean_size": 6.7}, "RPBE against r²SCAN+rVV10": {"on_each_member's_sign": {"agree": 15, "disagree": 0}, "on_each_pair's_order": {"agree": 91, "disagree": 11, "too_close_to_tell": 3}, "mean_difference": -1.21, "mean_absolute_difference_as_percent_of_the_mean_size": 28.9, "mean_absolute_difference_in_changes_between_members_as_percent_of_their_mean_size": 45.5}}}, {"quantity": "the energy of the whole removal from the bulk crystal, in eV", "methods_and_checks": ["A model of a step in thermal atomic layer etching. Materials and reagents are varied systematically, so this pair needn't be a known or workable etch. Each value is the energy of its equation's right side less the left, so a large positive one is a very unfavourable step. What isn't in square brackets is a gas. Each gas is the one written molecule, though some would condense or form dimers, as those of Al and Ga do strongly. Plane-wave PAW DFT, with no zero-point terms. Learned potentials proposed the structures, r²SCAN+rVV10 converged them, and any other method is a single point on those. RPBE has no dispersion term, so can put a state that dispersion binds, as it does a large adsorbed molecule, far too high. This sort missed our check against the temperatures at which chlorosilanes and TiCl₄ begin to etch fluoride powders, which tests only an order. Over 17 cases, the energy of an atom's whole removal from one flat face in r²SCAN+rVV10 put 28 of 38 like pairs (74%) in the measured order, where the mark was 75% and chance gives 50%. Those cases rest on seven slabs, and no other ligand or sort of surface was tested. With two or more ligands on the atom, one search alone can miss a far lower form. "], "members": [{"member": "GaF₃(01-12) at its fivefold site", "note": "[Ga's share of the crystal] + 3 Hacnac → Ga(acnac)₃ + 3 HF. It doesn't depend on the face. Its own record lists a doubt.", "r²SCAN+rVV10": 2.12, "HSE06-D3(BJ)": 1.78, "rev-vdW-DF2": 1.7, "RPBE": 1.46, "ωB97M-V": 1.89}, {"member": "InF₃(01-12)", "note": "[In's share of the crystal] + 3 Hacnac → In(acnac)₃ + 3 HF. It doesn't depend on the face. Its own record lists a doubt.", "r²SCAN+rVV10": 2.45, "HSE06-D3(BJ)": 2.13, "rev-vdW-DF2": 2.07, "RPBE": 1.8, "ωB97M-V": 2.2}, {"member": "LaF₃(0001)", "note": "[La's share of the crystal] + 3 Hacnac → La(acnac)₃ + 3 HF. It doesn't depend on the face. Its own record lists a doubt.", "r²SCAN+rVV10": 5.08, "HSE06-D3(BJ)": 4.72, "rev-vdW-DF2": 4.6, "RPBE": 3.58, "ωB97M-V": 4.96}, {"member": "LiF(100)", "note": "[Li's share of the crystal] + Hacnac → Li(acnac) + HF. It doesn't depend on the face.", "r²SCAN+rVV10": 2.71, "HSE06-D3(BJ)": 2.77, "rev-vdW-DF2": 2.5, "RPBE": 2.07, "ωB97M-V": 2.61}, {"member": "MgF₂(110)", "note": "[Mg's share of the crystal] + 2 Hacnac → Mg(acnac)₂ + 2 HF. It doesn't depend on the face.", "r²SCAN+rVV10": 3.41, "HSE06-D3(BJ)": 3.22, "rev-vdW-DF2": 3.07, "RPBE": 2.45, "ωB97M-V": 3.22}, {"member": "ScF₃(100) at its fivefold site", "note": "[Sc's share of the crystal] + 3 Hacnac → Sc(acnac)₃ + 3 HF. It doesn't depend on the face. Its own record lists a doubt.", "r²SCAN+rVV10": 3.42, "HSE06-D3(BJ)": 3.26, "rev-vdW-DF2": 3.18, "RPBE": 3.05, "ωB97M-V": 3.26}, {"member": "SrF₂(111)", "note": "[Sr's share of the crystal] + 2 Hacnac → Sr(acnac)₂ + 2 HF. It doesn't depend on the face.", "r²SCAN+rVV10": 4.58, "HSE06-D3(BJ)": 4.42, "rev-vdW-DF2": 4.27, "RPBE": 3.48, "ωB97M-V": 4.45}, {"member": "ZnF₂(110)", "note": "[Zn's share of the crystal] + 2 Hacnac → Zn(acnac)₂ + 2 HF. It doesn't depend on the face.", "r²SCAN+rVV10": 1.88, "HSE06-D3(BJ)": 1.62, "rev-vdW-DF2": 1.48, "RPBE": 0.91, "ωB97M-V": 1.76}, {"member": "α-AlF₃(01-12) at its fivefold site", "note": "[Al's share of the crystal] + 3 Hacnac → Al(acnac)₃ + 3 HF. It doesn't depend on the face.", "r²SCAN+rVV10": 3.0, "HSE06-D3(BJ)": 2.68, "rev-vdW-DF2": 2.64, "RPBE": 2.38, "ωB97M-V": 2.76}, {"member": "α-AlF₃(01-12) at its sixfold site", "note": "[Al's share of the crystal] + 3 Hacnac → Al(acnac)₃ + 3 HF. It doesn't depend on the face. Its own record lists a doubt.", "r²SCAN+rVV10": 3.0, "HSE06-D3(BJ)": 2.68, "rev-vdW-DF2": 2.64, "RPBE": 2.38, "ωB97M-V": 2.76}, {"member": "α-AlF₃(01-12) with one added AlF₃ unit", "note": "[Al's share of the crystal] + 3 Hacnac → Al(acnac)₃ + 3 HF. It doesn't depend on the face. Its own record lists a doubt.", "r²SCAN+rVV10": 3.0, "HSE06-D3(BJ)": 2.68, "rev-vdW-DF2": 2.64, "RPBE": 2.38, "ωB97M-V": 2.76}], "agreement": {"margin": 0.03, "all methods but RPBE": {"on_each_member's_sign": {"agree": 11, "disagree": 0}, "on_each_pair's_order": {"agree": 48, "disagree": 3, "too_close_to_tell": 4}}, "all methods": {"on_each_member's_sign": {"agree": 11, "disagree": 0}, "on_each_pair's_order": {"agree": 48, "disagree": 3, "too_close_to_tell": 4}}, "HSE06-D3(BJ) against r²SCAN+rVV10": {"on_each_member's_sign": {"agree": 11, "disagree": 0}, "on_each_pair's_order": {"agree": 48, "disagree": 3, "too_close_to_tell": 4}, "mean_difference": -0.245, "mean_absolute_difference_as_percent_of_the_mean_size": 8.1, "mean_absolute_difference_in_changes_between_members_as_percent_of_their_mean_size": 12.0}, "rev-vdW-DF2 against r²SCAN+rVV10": {"on_each_member's_sign": {"agree": 11, "disagree": 0}, "on_each_pair's_order": {"agree": 51, "disagree": 0, "too_close_to_tell": 4}, "mean_difference": -0.351, "mean_absolute_difference_as_percent_of_the_mean_size": 11.1, "mean_absolute_difference_in_changes_between_members_as_percent_of_their_mean_size": 8.0}, "ωB97M-V against r²SCAN+rVV10": {"on_each_member's_sign": {"agree": 11, "disagree": 0}, "on_each_pair's_order": {"agree": 51, "disagree": 0, "too_close_to_tell": 4}, "mean_difference": -0.184, "mean_absolute_difference_as_percent_of_the_mean_size": 5.8, "mean_absolute_difference_in_changes_between_members_as_percent_of_their_mean_size": 6.2}, "RPBE against r²SCAN+rVV10": {"on_each_member's_sign": {"agree": 11, "disagree": 0}, "on_each_pair's_order": {"agree": 51, "disagree": 0, "too_close_to_tell": 4}, "mean_difference": -0.792, "mean_absolute_difference_as_percent_of_the_mean_size": 25.1, "mean_absolute_difference_in_changes_between_members_as_percent_of_their_mean_size": 30.9}}}]}